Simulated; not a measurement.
{"formula": "Sc4PdZnGa2", "space_group": "R-3m", "property": "optical response and colour of a metal", "method": {"name": "r²SCAN", "program": "dft", "known_error": "In our tests on 21 metals, its reflectance near 633 nm missed the measured one by 4 percentage points in the median, but by 19 to 28 in copper, TiN and AuAl₂, and in an earlier test by 38 in VN."}, "notes": ["The spectrum is that of independent particles, without local fields or spin–orbit coupling. The free electrons' damping isn't calculated, but taken as 0.1 eV. The transitions between bands are smeared by 0.1 eV, and their lifetimes, which would smooth peaks and dips, are left out.", "A reflectance is a flat surface's at normal incidence, and the colour is that of its mirror reflection in daylight. They and ε are means over polarisations. The film is free-standing and has that mean ε, and the sunlight is AM1.5G. The sphere is far smaller than the wavelength, and a value for a range is a mean over photon energy.", "The lowest plasmon is taken as the first energy at which ε₁ rises through zero with an ε₂ under 2, or under 5 if that zero is sharp. The strongest peak of energy loss can lie far higher. Over 8 eV ε₁ often grazes zero, so the plasmon can be many eV wide, and another zero could have counted. Its energy hasn't been tested against measurement."], "structure": {"cell": {"a": 4.711, "c": 23.033}, "sites": [["Sc", "6c", 0, 0, 0.1237], ["Sc", "6c", 0, 0, 0.374], ["Pd", "3a", 0, 0, 0], ["Zn", "3b", 0, 0, 0.5], ["Ga", "6c", 0, 0, 0.2486]], "relaxed_in": "r²SCAN", "starting_structure": "a calculated one from the Alexandria database"}, "values": {"unscreened_plasma_energy_of_free_electrons_eV": 3.26, "polarisation_of_plasmon_and_onset": "none, as they are those of the mean ε", "lowest_plasmon_eV": 13.49, "interband_onset_eV": null, "reflectance_percent": {"450 nm": 44, "550 nm": 47, "633 nm": 49, "650 nm": 49}, "permittivity_at_633_nm": {"ε1": 1.8, "ε2": 17}, "interband_ε2": {"0.5 eV": 72, "0.75 eV": 32, "1 eV": 18, "1.25 eV": 18, "1.5 eV": 18, "2 eV": 16, "3 eV": 13, "5 eV": 10}, "colour_CIELAB": {"L*": 74, "a*": 1, "b*": 3, "C*": 3}, "sunlight_absorbed_by_an_opaque_piece_percent": 48, "daylight_through_a_10_nm_film_percent": 29, "width_of_hyperbolic_range_eV": 0.0, "absorption_of_a_small_sphere_in_water_um2_per_um3": {"400 to 700 nm": 16, "700 to 1350 nm": 7.1}, "mean_interband_ε2_from_800_to_2500_nm": 27}, "ground_state": {"method": "r²SCAN", "program": "dft", "energy_above_hull_meV_per_atom": 9, "magnetic_order": "none"}, "notes_on_the_results": {"notes": ["The free electrons' plasma energy is 3.26 eV (3.2 across c and 3.3 along c). The mean ε₁ first rises through zero at 1.15 eV, but with an ε₂ of 18 that is too damped to count as a plasmon. The lowest zero that is sharp, or has little loss, is the plasmon at 13.49 eV.", "Up to 8 eV, the mean ε₂ of the transitions between bands has a local peak of 12 at 4.2 eV. It is already over 1 at 0.3 eV, the lowest energy that is looked at, so no onset is given. A clear window, in which it stays under 1 just above the plasmon, is looked for only where the plasmon lies under 5 eV.", "The absorption of a small sphere of it in water has no strong, clear peak between 0.5 and 5 eV, but rises to 50 μm² per μm³ by 5 eV. The sphere's plasmon needs ε₁ near −3.5 and a small ε₂.", "From 4.30 eV to 4.36 eV, ε₁ is negative for one polarisation and positive for another. But to count as hyperbolic it has to be larger in size than ε₂ in both, and no such range is 0.05 eV wide. Within that stretch it comes nearest at 4.34 eV, where ε is 0.33 + 12i across c and −0.31 + 12i along c."]}, "run_times": {"this_property": ["r²SCAN single point with independent-particle optics (8 atoms, 500 k-points, 120 bands, k·p interpolation between the k-points): 71 s on 4 vCPUs (AMD EPYC)."]}}